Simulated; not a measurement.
{"formula": "La2Rh3IrSi4", "space_group": "P-4m2", "property": "electric field gradients and quadrupole couplings", "method": {"name": "r²SCAN", "program": "dft", "known_error": "These runs use's own PAW data, which differ from the ground state's."}, "notes": ["The gradients are for atoms at rest. Vzz is the tensor's principal value of largest size. A coupling is the size of eQVzz/h, for the isotope's tabulated quadrupole moment Q (Stone, IAEA, INDC(NDS)-0833, 2021). A site's number counts its element's sites in the structure's order.", "Spin–orbit coupling is left out, which can move the gradients at and beside Ir. In our tests it moved some heavy elements' by next to nothing, and Bi's in Bi₂Se₃ by over half."], "structure": {"cell": {"a": 4.122, "c": 10.381}, "sites": [["La", "2g", 0, 0.5, 0.2502], ["Rh", "1a", 0, 0, 0], ["Rh", "1b", 0.5, 0.5, 0], ["Rh", "1c", 0.5, 0.5, 0.5], ["Ir", "1d", 0, 0, 0.5], ["Si", "2g", 0, 0.5, 0.62], ["Si", "2g", 0, 0.5, 0.8807]], "relaxed_in": "r²SCAN", "starting_structure": "a guess, made by putting other elements into another crystal's structure, and relaxing or resizing it with learned potentials"}, "values": {"sites": {"La": {"Vzz_1e21_V_per_m2": -6.64, "asymmetry": 0.13, "isotope": "139La", "quadrupole_coupling_size_MHz": 33.1, "highest_NQR_line_MHz": 7.07}, "Rh1": {"Vzz_1e21_V_per_m2": -3.34, "asymmetry": 0.0}, "Rh2": {"Vzz_1e21_V_per_m2": -3.28, "asymmetry": 0.0}, "Rh3": {"Vzz_1e21_V_per_m2": -4.06, "asymmetry": 0.0}, "Ir": {"Vzz_1e21_V_per_m2": -7.36, "asymmetry": 0.0, "Vzz_axis": "along c", "isotope": "191Ir", "quadrupole_coupling_size_MHz": 145, "highest_NQR_line_MHz": 72.6}, "Si1": {"Vzz_1e21_V_per_m2": 1.96, "asymmetry": 0.29}, "Si2": {"Vzz_1e21_V_per_m2": 2.18, "asymmetry": 0.01}}}, "ground_state": {"method": "r²SCAN", "program": "dft", "energy_above_hull_meV_per_atom": 0, "magnetic_order": "none"}, "notes_on_the_results": {"notes": ["By Löwdin's projections in the DFT code, Ir's d orbitals hold 8.05 electrons, and dxy + dx²−y² − (dxz + dyz)/2 − dz² is −0.11, with z along the axis of Vzz. These counts move charge from anions to cations, so they compare only between sites with like neighbours, and to about 0.03 electron. A positive imbalance makes Vzz more positive, but uneven p orbitals, which aren't counted, often outweigh it.", "The gradient at Ir is less sure than the known error says.", "At La, Rh1, Rh2, Rh3, Si1 and Si2, a coarser mesh of k-points may change the gradient by up to a quarter, or by 0.04 × 10²¹ V/m² where it is small."]}, "run_times": {"this_property": ["r²SCAN single point with electric field gradients (10 atoms, 2,250 k-points): 2.2 min on 4 vCPUs (Intel Xeon).", "r²SCAN single point with electric field gradients on a coarser k-mesh as a check (10 atoms, 1,024 k-points): 99 s on 4 vCPUs (Intel Xeon).", "r²SCAN single point (10 atoms, 486 k-points): 34 s on 4 vCPUs (AMD EPYC).", "Together these used 18 vCPU-minutes."]}}